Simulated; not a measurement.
{"formula": "RbK2NaI4", "space_group": "P2/m", "property": "band gap", "method": {"name": "HSE06, without phonons or spin–orbit coupling, but for the values that name the coupling", "program": "dft"}, "notes": ["The change that spin–orbit coupling makes to the gap is from HSE06 made self-consistent with it."], "structure": {"cell": {"a": 8.493, "b": 4.904, "c": 8.552, "beta": 109.3}, "sites": [["Rb", "1a", 0, 0, 0], ["K", "1e", 0.5, 0.5, 0], ["K", "1g", 0.5, 0, 0.5], ["Na", "1f", 0, 0.5, 0.5], ["I", "2m", 0.238, 0, 0.7304], ["I", "2n", 0.2489, 0.5, 0.2675]], "relaxed_in": "r²SCAN+rVV10", "starting_structure": "a calculated one from the Alexandria database"}, "values": {"band_gap_eV": 4.76, "gap_type": "direct", "valence_top_at": "Γ", "conduction_bottom_at": "Γ", "least_direct_gap_eV": 4.76, "band_gap_with_spin_orbit_eV": 4.41, "least_direct_gap_with_spin_orbit_eV": 4.41}, "ground_state": {"method": "r²SCAN+rVV10", "program": "dft", "energy_above_hull_meV_per_atom": 22, "band_gap_eV": 4.33, "band_gap_with_spin_orbit_eV": 4.01, "magnetic_order": "none"}, "notes_on_the_results": {"on_the_method": {"known_error": "In our tests on ten ionic halides to which it gave 4 to 6 eV, HSE06 was 1.1 to 2.6 eV narrower than the measured band gap."}}, "run_times": {"this_property": ["HSE06 single point, 2 runs (8 atoms): 7 s (12 k-points) and 10 s (16 k-points) on 16 vCPUs (Intel Xeon).", "HSE06+SOC single point (8 atoms, 12 k-points): 47 s on 16 vCPUs (Intel Xeon).", "Together these used 17 vCPU-minutes."]}}